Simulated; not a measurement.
{"formula": "Zr2TaB6", "space_group": "P6/mmm", "property": "plasma frequency and Fermi velocity", "method": {"name": "r²SCAN", "program": "The DFT code and BoltzTraP2 26.3.1", "known_error": "In our tests on 28 metals, its plasma frequencies missed the measured ones by 13% in the median and were mostly too high, most of all in the magnets Fe and FeSn, at 1.7 and 2.6 times the measured."}, "notes": ["BoltzTraP2 interpolated the bands from 190 irreducible k-points. The sums over the Fermi surface are at 300 K, without spin–orbit coupling. The plasma frequency is Drude's, unscreened. All electrons are taken to have one mean free path λ, which isn't calculated. Correlations that make electrons heavier are left out."], "structure": {"cell": {"a": 5.436, "c": 3.463}, "sites": [["Zr", "2c", "1/3", "2/3", 0], ["Ta", "1a", 0, 0, 0], ["B", "6k", 0.3297, 0, 0.5]], "relaxed_in": "r²SCAN", "starting_structure": "a calculated one from the Alexandria database"}, "values": {"plasma_frequency_eV": 6.96, "rms_fermi_velocity_1e5_m_per_s": 9.74, "resistivity_times_mean_free_path_1e-16_ohm_m2": 10.2, "lowest_plasma_frequency_eV": 6.83, "highest_plasma_frequency_eV": 7.02, "resistivity_times_mean_free_path_along_best_axis_1e-16_ohm_m2": 10.2, "resistivity_times_mean_free_path_along_worst_axis_1e-16_ohm_m2": 10.2}, "ground_state": {"method": "r²SCAN", "program": "dft", "energy_above_hull_meV_per_atom": 13, "magnetic_order": "none"}, "notes_on_the_results": {"notes": ["The plasma frequency is 7.02 eV in the ab plane and 6.83 along c, with a root mean square of 6.96. On their own k-mesh, these sums have 0.19 states per eV and atom at the Fermi level."]}, "run_times": {"this_property": ["r²SCAN single point with band energies, 2 runs (9 atoms, 539 k-points): 8 s (bands at 84 k-points) and 9 s (bands at 190 k-points) on 4 vCPUs (AMD EPYC).", "r²SCAN single point with band energies (9 atoms, 539 k-points, bands at 320 k-points): 6 s on 16 vCPUs (AMD EPYC).", "BoltzTraP2, band interpolation and Boltzmann transport, 2 runs (9 atoms, 4 bands): 13 s (190 irreducible k-points) and 16 s (84 irreducible k-points) on 4 vCPUs (Intel Xeon).", "Together these used 4.7 vCPU-minutes."]}}